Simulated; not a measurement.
{"series": "Core levels after adsorption of tBuNH2 on hydroxylated amorphous oxides", "what_changes": "the oxide", "about": "These values are gathered from the members' own records, and the series may have further members that aren't given here. A pair of members is compared in the methods that have both. The methods disagree on it if two put it in opposite orders, each by more than any stated margin, and it's otherwise too close to tell if one is within that margin. Signs are counted likewise. A percentage is null where the mean size is within the margin. Agreement between methods doesn't show that they're right.", "quantities": [{"quantity": "N 1s binding energy from the clean face's vacuum level, in eV", "methods_and_checks": ["Plane-wave PAW DFT in VASP 6.6.1, as the difference of total energies with and without a core hole, corrected on a surface for the hole's periodic images. Each functional takes the same structure, which r²SCAN+rVV10 in our DFT code relaxed, mostly from a learned potential's proposal. Each element's binding energies are tied to one measured line, so the functionals' agreement on their size shows little, and it's their changes between members that test them. The runs have a frozen core, and on our test molecules r²SCAN's 2p shifts of Al, Si, P and S were on average 6 to 7% larger than all-electron PySCF's, by up to 0.6 eV, and some metals' were off by as large a share or more. A small shift whose initial- and final-state parts nearly cancel can be off by a larger one. A member with unlike atoms of an element gives the sort that its note names. Unless the quantity names an element, that atom can be of another element from one member to the next, as the one that binds comes first. Outside metals each face has its own zero, its vacuum level, so a change of binding energy between faces includes that of their potentials, and spectra wouldn't show it as it stands. Members can differ in their site and coverage, and their own records have the known errors."], "members": [{"member": "amorphous Al₂O₃ with 7.2 OH per nm²", "note": "1s of N in tBuNH2, bonded to 2 H and C, and to Al of the surface", "r²SCAN": 405.68, "HSE06": 405.74, "PBEsol": 405.64}, {"member": "amorphous SiO₂ with 4.1 OH per nm²", "note": "1s of N in tBuNH2 (which has no bond to the surface), bonded to 2 H and C; its sort is unchecked against measurements", "r²SCAN": 404.8, "HSE06": 404.84, "PBEsol": 404.79}, {"member": "amorphous HfO₂ with 6.7 OH per nm²", "note": "1s of N in tBuNH2, bonded to 2 H and C, and to Hf of the surface; its sort is unchecked against measurements", "r²SCAN": 404.19, "HSE06": 404.26, "PBEsol": 404.15}], "agreement": {"margin": 0.1, "all methods": {"on_each_member's_sign": {"agree": 3, "disagree": 0}, "on_each_pair's_order": {"agree": 3, "disagree": 0}}, "HSE06 against r²SCAN": {"on_each_member's_sign": {"agree": 3, "disagree": 0}, "on_each_pair's_order": {"agree": 3, "disagree": 0}, "mean_difference": 0.0567, "mean_absolute_difference_as_percent_of_the_mean_size": 0.0, "mean_absolute_difference_in_changes_between_members_as_percent_of_their_mean_size": 2.0}, "PBEsol against r²SCAN": {"on_each_member's_sign": {"agree": 3, "disagree": 0}, "on_each_pair's_order": {"agree": 3, "disagree": 0}, "mean_difference": -0.03, "mean_absolute_difference_as_percent_of_the_mean_size": 0.0, "mean_absolute_difference_in_changes_between_members_as_percent_of_their_mean_size": 2.0}}}, {"quantity": "shift from free tBuNH2's N bonded to 2 H and C, in eV", "methods_and_checks": ["Plane-wave PAW DFT in VASP 6.6.1, as the difference of total energies with and without a core hole, corrected on a surface for the hole's periodic images. Each functional takes the same structure, which r²SCAN+rVV10 in our DFT code relaxed, mostly from a learned potential's proposal. Each element's binding energies are tied to one measured line, so the functionals' agreement on their size shows little, and it's their changes between members that test them. The runs have a frozen core, and on our test molecules r²SCAN's 2p shifts of Al, Si, P and S were on average 6 to 7% larger than all-electron PySCF's, by up to 0.6 eV, and some metals' were off by as large a share or more. A small shift whose initial- and final-state parts nearly cancel can be off by a larger one. A member with unlike atoms of an element gives the sort that its note names. Unless the quantity names an element, that atom can be of another element from one member to the next, as the one that binds comes first. Outside metals each face has its own zero, its vacuum level, so a change of binding energy between faces includes that of their potentials, and spectra wouldn't show it as it stands. Members can differ in their site and coverage, and their own records have the known errors."], "members": [{"member": "amorphous Al₂O₃ with 7.2 OH per nm²", "note": "1s of N in tBuNH2, bonded to 2 H and C, and to Al of the surface; counted from free tBuNH2's N bonded to 2 H and C", "r²SCAN": 1.15, "HSE06": 1.2, "PBEsol": 1.07}, {"member": "amorphous SiO₂ with 4.1 OH per nm²", "note": "1s of N in tBuNH2 (which has no bond to the surface), bonded to 2 H and C; counted from free tBuNH2's N bonded to 2 H and C; its sort is unchecked against measurements", "r²SCAN": 0.28, "HSE06": 0.3, "PBEsol": 0.22}, {"member": "amorphous HfO₂ with 6.7 OH per nm²", "note": "1s of N in tBuNH2, bonded to 2 H and C, and to Hf of the surface; counted from free tBuNH2's N bonded to 2 H and C; its sort is unchecked against measurements", "r²SCAN": -0.33, "HSE06": -0.28, "PBEsol": -0.43}], "agreement": {"margin": 0.1, "all methods": {"on_each_member's_sign": {"agree": 3, "disagree": 0}, "on_each_pair's_order": {"agree": 3, "disagree": 0}}, "HSE06 against r²SCAN": {"on_each_member's_sign": {"agree": 3, "disagree": 0}, "on_each_pair's_order": {"agree": 3, "disagree": 0}, "mean_difference": 0.04, "mean_absolute_difference_as_percent_of_the_mean_size": 6.8, "mean_absolute_difference_in_changes_between_members_as_percent_of_their_mean_size": 2.0}, "PBEsol against r²SCAN": {"on_each_member's_sign": {"agree": 3, "disagree": 0}, "on_each_pair's_order": {"agree": 3, "disagree": 0}, "mean_difference": -0.08, "mean_absolute_difference_as_percent_of_the_mean_size": 13.6, "mean_absolute_difference_in_changes_between_members_as_percent_of_their_mean_size": 2.7}}}, {"quantity": "C 1s binding energy from the clean face's vacuum level, in eV", "methods_and_checks": ["Plane-wave PAW DFT in VASP 6.6.1, as the difference of total energies with and without a core hole, corrected on a surface for the hole's periodic images. Each functional takes the same structure, which r²SCAN+rVV10 in our DFT code relaxed, mostly from a learned potential's proposal. Each element's binding energies are tied to one measured line, so the functionals' agreement on their size shows little, and it's their changes between members that test them. The runs have a frozen core, and on our test molecules r²SCAN's 2p shifts of Al, Si, P and S were on average 6 to 7% larger than all-electron PySCF's, by up to 0.6 eV, and some metals' were off by as large a share or more. A small shift whose initial- and final-state parts nearly cancel can be off by a larger one. A member with unlike atoms of an element gives the sort that its note names. Unless the quantity names an element, that atom can be of another element from one member to the next, as the one that binds comes first. Outside metals each face has its own zero, its vacuum level, so a change of binding energy between faces includes that of their potentials, and spectra wouldn't show it as it stands. Members can differ in their site and coverage, and their own records have the known errors."], "members": [{"member": "amorphous Al₂O₃ with 7.2 OH per nm²", "note": "1s of C in tBuNH2, bonded to N and 3 C", "r²SCAN": 292.03, "HSE06": 292.13, "PBEsol": 292.07}, {"member": "amorphous SiO₂ with 4.1 OH per nm²", "note": "1s of C in tBuNH2 (which has no bond to the surface), bonded to N and 3 C; its sort is unchecked against measurements", "r²SCAN": 291.45, "HSE06": 291.52, "PBEsol": 291.52}, {"member": "amorphous HfO₂ with 6.7 OH per nm²", "note": "1s of C in tBuNH2, bonded to N and 3 C; its sort is unchecked against measurements", "r²SCAN": 291.02, "HSE06": 291.11, "PBEsol": 291.05}], "agreement": {"margin": 0.1, "all methods": {"on_each_member's_sign": {"agree": 3, "disagree": 0}, "on_each_pair's_order": {"agree": 3, "disagree": 0}}, "HSE06 against r²SCAN": {"on_each_member's_sign": {"agree": 3, "disagree": 0}, "on_each_pair's_order": {"agree": 3, "disagree": 0}, "mean_difference": 0.0867, "mean_absolute_difference_as_percent_of_the_mean_size": 0.0, "mean_absolute_difference_in_changes_between_members_as_percent_of_their_mean_size": 3.0}, "PBEsol against r²SCAN": {"on_each_member's_sign": {"agree": 3, "disagree": 0}, "on_each_pair's_order": {"agree": 3, "disagree": 0}, "mean_difference": 0.0467, "mean_absolute_difference_as_percent_of_the_mean_size": 0.0, "mean_absolute_difference_in_changes_between_members_as_percent_of_their_mean_size": 4.0}}}, {"quantity": "shift from free tBuNH2's C bonded to N and 3 C, in eV", "methods_and_checks": ["Plane-wave PAW DFT in VASP 6.6.1, as the difference of total energies with and without a core hole, corrected on a surface for the hole's periodic images. Each functional takes the same structure, which r²SCAN+rVV10 in our DFT code relaxed, mostly from a learned potential's proposal. Each element's binding energies are tied to one measured line, so the functionals' agreement on their size shows little, and it's their changes between members that test them. The runs have a frozen core, and on our test molecules r²SCAN's 2p shifts of Al, Si, P and S were on average 6 to 7% larger than all-electron PySCF's, by up to 0.6 eV, and some metals' were off by as large a share or more. A small shift whose initial- and final-state parts nearly cancel can be off by a larger one. A member with unlike atoms of an element gives the sort that its note names. Unless the quantity names an element, that atom can be of another element from one member to the next, as the one that binds comes first. Outside metals each face has its own zero, its vacuum level, so a change of binding energy between faces includes that of their potentials, and spectra wouldn't show it as it stands. Members can differ in their site and coverage, and their own records have the known errors."], "members": [{"member": "amorphous Al₂O₃ with 7.2 OH per nm²", "note": "1s of C in tBuNH2, bonded to N and 3 C; counted from free tBuNH2's C bonded to N and 3 C", "r²SCAN": 0.55, "HSE06": 0.58, "PBEsol": 0.46}, {"member": "amorphous SiO₂ with 4.1 OH per nm²", "note": "1s of C in tBuNH2 (which has no bond to the surface), bonded to N and 3 C; counted from free tBuNH2's C bonded to N and 3 C; its sort is unchecked against measurements", "r²SCAN": -0.03, "HSE06": -0.03, "PBEsol": -0.09}, {"member": "amorphous HfO₂ with 6.7 OH per nm²", "note": "1s of C in tBuNH2, bonded to N and 3 C; counted from free tBuNH2's C bonded to N and 3 C; its sort is unchecked against measurements", "r²SCAN": -0.46, "HSE06": -0.43, "PBEsol": -0.56}], "agreement": {"margin": 0.1, "all methods": {"on_each_member's_sign": {"agree": 2, "disagree": 0, "too_close_to_tell": 1}, "on_each_pair's_order": {"agree": 3, "disagree": 0}}, "HSE06 against r²SCAN": {"on_each_member's_sign": {"agree": 2, "disagree": 0, "too_close_to_tell": 1}, "on_each_pair's_order": {"agree": 3, "disagree": 0}, "mean_difference": 0.02, "mean_absolute_difference_as_percent_of_the_mean_size": 5.8, "mean_absolute_difference_in_changes_between_members_as_percent_of_their_mean_size": 3.0}, "PBEsol against r²SCAN": {"on_each_member's_sign": {"agree": 2, "disagree": 0, "too_close_to_tell": 1}, "on_each_pair's_order": {"agree": 3, "disagree": 0}, "mean_difference": -0.0833, "mean_absolute_difference_as_percent_of_the_mean_size": 24.0, "mean_absolute_difference_in_changes_between_members_as_percent_of_their_mean_size": 4.0}}}, {"quantity": "shift from free tBuNH2's C bonded to 3 H and C, in eV", "methods_and_checks": ["Plane-wave PAW DFT in VASP 6.6.1, as the difference of total energies with and without a core hole, corrected on a surface for the hole's periodic images. Each functional takes the same structure, which r²SCAN+rVV10 in our DFT code relaxed, mostly from a learned potential's proposal. Each element's binding energies are tied to one measured line, so the functionals' agreement on their size shows little, and it's their changes between members that test them. The runs have a frozen core, and on our test molecules r²SCAN's 2p shifts of Al, Si, P and S were on average 6 to 7% larger than all-electron PySCF's, by up to 0.6 eV, and some metals' were off by as large a share or more. A small shift whose initial- and final-state parts nearly cancel can be off by a larger one. A member with unlike atoms of an element gives the sort that its note names. Unless the quantity names an element, that atom can be of another element from one member to the next, as the one that binds comes first. Outside metals each face has its own zero, its vacuum level, so a change of binding energy between faces includes that of their potentials, and spectra wouldn't show it as it stands. Members can differ in their site and coverage, and their own records have the known errors."], "members": [{"member": "amorphous Al₂O₃ with 7.2 OH per nm²", "note": "1s of C in tBuNH2, bonded to 3 H and C; counted from free tBuNH2's C bonded to 3 H and C", "r²SCAN": 0.23, "HSE06": 0.26, "PBEsol": 0.14}, {"member": "amorphous SiO₂ with 4.1 OH per nm²", "note": "1s of C in tBuNH2 (which has no bond to the surface), bonded to 3 H and C; counted from free tBuNH2's C bonded to 3 H and C; its sort is unchecked against measurements", "r²SCAN": -0.31, "HSE06": -0.32, "PBEsol": -0.38}, {"member": "amorphous HfO₂ with 6.7 OH per nm²", "note": "1s of C in tBuNH2, bonded to 3 H and C; counted from free tBuNH2's C bonded to 3 H and C; its sort is unchecked against measurements", "r²SCAN": -0.83, "HSE06": -0.8, "PBEsol": -0.93}], "agreement": {"margin": 0.1, "all methods": {"on_each_member's_sign": {"agree": 3, "disagree": 0}, "on_each_pair's_order": {"agree": 3, "disagree": 0}}, "HSE06 against r²SCAN": {"on_each_member's_sign": {"agree": 3, "disagree": 0}, "on_each_pair's_order": {"agree": 3, "disagree": 0}, "mean_difference": 0.0167, "mean_absolute_difference_as_percent_of_the_mean_size": 5.1, "mean_absolute_difference_in_changes_between_members_as_percent_of_their_mean_size": 3.8}, "PBEsol against r²SCAN": {"on_each_member's_sign": {"agree": 3, "disagree": 0}, "on_each_pair's_order": {"agree": 3, "disagree": 0}, "mean_difference": -0.0867, "mean_absolute_difference_as_percent_of_the_mean_size": 19.0, "mean_absolute_difference_in_changes_between_members_as_percent_of_their_mean_size": 2.8}}}, {"quantity": "shift from the substrate's own line, of a surface atom that the species has changed, in eV", "methods_and_checks": ["Plane-wave PAW DFT in VASP 6.6.1, as the difference of total energies with and without a core hole, corrected on a surface for the hole's periodic images. Each functional takes the same structure, which r²SCAN+rVV10 in our DFT code relaxed, mostly from a learned potential's proposal. Each element's binding energies are tied to one measured line, so the functionals' agreement on their size shows little, and it's their changes between members that test them. The runs have a frozen core, and on our test molecules r²SCAN's 2p shifts of Al, Si, P and S were on average 6 to 7% larger than all-electron PySCF's, by up to 0.6 eV, and some metals' were off by as large a share or more. A small shift whose initial- and final-state parts nearly cancel can be off by a larger one. A member with unlike atoms of an element gives the sort that its note names. Unless the quantity names an element, that atom can be of another element from one member to the next, as the one that binds comes first. Outside metals each face has its own zero, its vacuum level, so a change of binding energy between faces includes that of their potentials, and spectra wouldn't show it as it stands. Members can differ in their site and coverage, and their own records have the known errors."], "members": [{"member": "amorphous Al₂O₃ with 7.2 OH per nm²", "note": "2p3/2 of surface Al bonded to 5 O, and to N of the species", "r²SCAN": 0.63, "HSE06": 0.65, "PBEsol": 0.6}, {"member": "amorphous HfO₂ with 6.7 OH per nm²", "note": "4f7/2 of surface Hf bonded to 6 O, and to N of the species; its sort is unchecked against measurements", "r²SCAN": 0.21, "HSE06": 0.22, "PBEsol": 0.18}], "agreement": {"margin": 0.1, "all methods": {"on_each_member's_sign": {"agree": 2, "disagree": 0}, "on_each_pair's_order": {"agree": 1, "disagree": 0}}, "HSE06 against r²SCAN": {"on_each_member's_sign": {"agree": 2, "disagree": 0}, "on_each_pair's_order": {"agree": 1, "disagree": 0}, "mean_difference": 0.015, "mean_absolute_difference_as_percent_of_the_mean_size": 3.6, "mean_absolute_difference_in_changes_between_members_as_percent_of_their_mean_size": 2.4}, "PBEsol against r²SCAN": {"on_each_member's_sign": {"agree": 2, "disagree": 0}, "on_each_pair's_order": {"agree": 1, "disagree": 0}, "mean_difference": -0.03, "mean_absolute_difference_as_percent_of_the_mean_size": 7.1, "mean_absolute_difference_in_changes_between_members_as_percent_of_their_mean_size": 0.0}}}]}